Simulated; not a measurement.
{"formula": "MgPd2", "space_group": "C2/m", "property": "Bader charges", "method": {"name": "r²SCAN, with Bader's analysis of the density", "program": "our DFT code", "known_error": "In our tests on over 100 crystals, our DFT code's and VASP's mean charges of an element differed by 0.01 e in the median, and by about 0.3 e at most, in perchlorates, where our DFT code's match a calculation with all the electrons."}, "notes": ["Sites are numbered by element in the order of the structure's list, and are given only where an element's atoms differ by 0.05 e or more.", "A Bader charge is not an oxidation state: in a salt it's usually smaller, and in an alloy it also counts how the atoms share the space.", "Our own script averages the atoms' charges, and gives any maximum of the density on a bond between two like atoms of a non-metal or metalloid to those atoms.", "Electrons between the atoms, as in an electride, count as an atom's unless the density has a maximum there."], "caution": "The crystal's structure or ground state is in some doubt; see the notes after the results.", "structure": {"cell": {"a": 8.34, "b": 4.112, "c": 5.481, "beta": 101.13}, "sites": [["Mg", "4i", 0.344, 0, 0.1899], ["Pd", "2a", 0, 0, 0], ["Pd", "2c", 0, 0, 0.5], ["Pd", "4i", 0.3285, 0, 0.6812]], "relaxed_in": "r²SCAN", "starting_structure": "a calculated one from the Alexandria database"}, "values": {"mean_charges_e": {"Mg": 1.6, "Pd": -0.8}, "charges_of_unlike_sites_e": {"Pd1": -0.93, "Pd2": -0.51, "Pd3": -0.88}, "mean_basin_volumes_Å3": {"Mg": 5.5, "Pd": 20.3}}, "ground_state": {"method": "r²SCAN", "program": "our DFT code", "energy_above_hull_meV_per_atom": 14, "magnetic_order": "none"}, "notes_on_the_results": {"notes": ["The remaining notes are on the crystal's structure and ground state.", "The crystal lies 14 meV per atom above another structure of this formula, one from the Materials Project in space group Pnma."]}, "run_times": {"this_property": ["Our DFT code, r²SCAN single point with Bader charges (6 atoms, 972 k-points): 30 s on 4 vCPUs (AMD EPYC)."]}}